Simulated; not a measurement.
{"formula": "ZnIn2Cl4", "space_group": "P2_1", "property": "electric field gradients and quadrupole couplings", "method": {"name": "r²SCAN+rVV10", "program": "dft", "known_error": "In our tests on 74 crystals, 83 quadrupole couplings of various elements lay typically 10% from the measured ones, and within 25% four times in five, though small ones can be far off."}, "notes": ["The gradients are for atoms at rest. Vzz is the tensor's principal value of largest size. A coupling is the size of eQVzz/h, for the isotope's tabulated quadrupole moment Q (Stone, IAEA, INDC(NDS)-0833, 2021). A site's number counts its element's sites in the structure's order.", "Spin–orbit coupling is left out, which can move the gradients at and beside In. In our tests it moved some heavy elements' by next to nothing, and Bi's in Bi₂Se₃ by over half.", "The remaining notes are on the crystal's structure and ground state.", "The gap of a halide in r²SCAN+rVV10 is typically 25 to 35% too narrow, by our tests."], "caution": "The crystal's structure or ground state is in some doubt; see the notes after the results.", "values": {"sites": {"Zn": {"Vzz_1e21_V_per_m2": -1.11, "asymmetry": 0.69, "isotope": "67Zn", "quadrupole_coupling_size_MHz": 3.27, "highest_NQR_line_MHz": 0.911}, "In1": {"Vzz_1e21_V_per_m2": -1.58, "asymmetry": 0.45, "isotope": "115In", "quadrupole_coupling_size_MHz": 29.6, "highest_NQR_line_MHz": 4.85}, "In2": {"Vzz_1e21_V_per_m2": 3.98, "asymmetry": 0.33, "isotope": "115In", "quadrupole_coupling_size_MHz": 74.3, "highest_NQR_line_MHz": 12.3}, "Cl1": {"Vzz_1e21_V_per_m2": 8.44, "asymmetry": 0.64, "Vzz_axis": "towards a neighbouring Zn", "isotope": "35Cl", "quadrupole_coupling_size_MHz": 16.7, "highest_NQR_line_MHz": 8.88}, "Cl2": {"Vzz_1e21_V_per_m2": 6.59, "asymmetry": 0.68, "Vzz_axis": "towards a neighbouring Zn", "isotope": "35Cl", "quadrupole_coupling_size_MHz": 13.0, "highest_NQR_line_MHz": 6.98}, "Cl3": {"Vzz_1e21_V_per_m2": 7.45, "asymmetry": 0.69, "Vzz_axis": "towards a neighbouring Zn", "isotope": "35Cl", "quadrupole_coupling_size_MHz": 14.7, "highest_NQR_line_MHz": 7.92}, "Cl4": {"Vzz_1e21_V_per_m2": 10.2, "asymmetry": 0.08, "Vzz_axis": "towards a neighbouring Zn", "isotope": "35Cl", "quadrupole_coupling_size_MHz": 20.1, "highest_NQR_line_MHz": 10.1}}}, "structure": {"cell": {"a": 6.472, "b": 6.9, "c": 9.018, "beta": 106.51}, "sites": [["Zn", "2a", 0.0609, 0, 0.2767], ["In", "2a", 0.2499, 1.014, 0.9189], ["In", "2a", 0.3416, 0.5199, 0.4941], ["Cl", "2a", 0.1291, 0.9744, 0.5382], ["Cl", "2a", 0.2083, 0.7422, 0.189], ["Cl", "2a", 0.215, 0.261, 0.2028], ["Cl", "2a", 0.2968, 0.4983, 0.832]], "relaxed_in": "r²SCAN+rVV10", "starting_structure": "a guess, made by putting other elements into another crystal's structure, and relaxing or resizing it with learned potentials"}, "ground_state": {"method": "r²SCAN+rVV10", "program": "dft", "energy_above_hull_meV_per_atom": 7, "magnetic_order": "none"}, "notes_on_the_results": {"notes": ["By Löwdin's projections, Cl1's p orbital along the axis of Vzz holds 1.79 electrons, and the two across it 1.87 each on average; Cl3's p orbital along the axis of Vzz holds 1.81 electrons, and the two across it 1.86 each on average; Cl4's p orbital along the axis of Vzz holds 1.77 electrons, and the two across it 1.89 each on average. These counts move charge from anions to cations, so they compare only between sites with like neighbours, and to about 0.03 electron. In our tests an imbalance of under 0.2 electron followed the gradient poorly.", "The remaining notes are on the crystal's structure and ground state.", "The crystal's relaxation moved far from the starting structure.", "Learned potentials relaxed some other structures of this formula and put them higher, and DFT didn't calculate them, so one may still be lower."]}, "run_times": {"this_property": ["r²SCAN+rVV10 single point with electric field gradients (14 atoms, 96 k-points): 20 s on 16 vCPUs (Intel Xeon).", "r²SCAN+rVV10 single point (14 atoms, 96 k-points): 17 s on 16 vCPUs (Intel Xeon).", "Together these used 9.9 vCPU-minutes."]}}